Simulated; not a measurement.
{"series": "dissociative adsorption, as the crystal changes (reaction: SbH₃(g) → SbH₂* + H*; face: (110); cover of the other sites: none; site: two bonded surface atoms)", "what_changes": "the crystal", "about": "These values are gathered from the members' own records, and the series may have further members that aren't given here. A pair of members is compared in the methods that have both. The methods disagree on it if two put it in opposite orders, each by more than any stated margin, and it's otherwise too close to tell if one is within that margin. Signs are counted likewise. A percentage is null where the mean size is within the margin. Agreement between methods doesn't show that they're right.", "quantities": [{"quantity": "the barrier from the lowest earlier minimum on the surface to the saddle, in eV", "methods_and_checks": ["Plane-wave PAW DFT on slabs in the DFT code, with no zero-point terms. A learned potential proposed the structures, r²SCAN+rVV10 converged them, and any other method is a single point on those. This sort of step missed our check against measurements. Against 3 measured activation energies of hydrides' and HCl's sticking on Si(001) and Ge(001), with zero-point terms added and the lowest of our mechanisms for each, r²SCAN+rVV10 was off by 0.33 eV on average (98% of their mean size), and too low in each. On the same structures the error was 0.26 eV (77%) in HSE06-D3(BJ), 0.21 eV (62%) in rev-vdW-DF2, 0.19 eV (57%) in RPBE. An apparent activation energy of sticking is only a rough measure of the saddle's energy from the gas. RPBE has no dispersion term, so can put a state that dispersion binds, as it does a large adsorbed molecule, far too high. The methods' agreement is therefore also counted without it."], "members": [{"member": "GaAs, at two bonded surface atoms (bare Ga and bare As)", "note": "Its reaction energy is for the product in which SbH₂ goes to the As atom and H to the Ga atom, and its other values are for a path on which SbH₂ goes to the Ga atom and H to the As atom.", "r²SCAN+rVV10": 0.97, "HSE06-D3(BJ)": 1.04, "rev-vdW-DF2": 0.87, "RPBE": 0.91, "ωB97M-V": 1.29}, {"member": "GaSb, at two bonded surface atoms (bare Ga and bare Sb)", "note": "Its reaction energy is for the product in which SbH₂ goes to the Sb atom and H to the Ga atom, and its other values are for a path on which SbH₂ goes to the Ga atom and H to the Sb atom.", "r²SCAN+rVV10": 0.81, "HSE06-D3(BJ)": 0.9, "rev-vdW-DF2": 0.72, "RPBE": 0.76, "ωB97M-V": 1.13}, {"member": "InAs, at two bonded surface atoms (bare In and bare As)", "r²SCAN+rVV10": 1.03, "HSE06-D3(BJ)": 1.09, "rev-vdW-DF2": 0.93, "RPBE": 0.98, "ωB97M-V": 1.37}], "agreement": {"margin": 0.03, "all methods but RPBE": {"on_each_member's_sign": {"agree": 3, "disagree": 0}, "on_each_pair's_order": {"agree": 3, "disagree": 0}}, "all methods": {"on_each_member's_sign": {"agree": 3, "disagree": 0}, "on_each_pair's_order": {"agree": 3, "disagree": 0}}, "HSE06-D3(BJ) against r²SCAN+rVV10": {"on_each_member's_sign": {"agree": 3, "disagree": 0}, "on_each_pair's_order": {"agree": 3, "disagree": 0}, "mean_difference": 0.0733, "mean_absolute_difference_as_percent_of_the_mean_size": 7.8, "mean_absolute_difference_in_changes_between_members_as_percent_of_their_mean_size": 13.6}, "rev-vdW-DF2 against r²SCAN+rVV10": {"on_each_member's_sign": {"agree": 3, "disagree": 0}, "on_each_pair's_order": {"agree": 3, "disagree": 0}, "mean_difference": -0.0967, "mean_absolute_difference_as_percent_of_the_mean_size": 10.3, "mean_absolute_difference_in_changes_between_members_as_percent_of_their_mean_size": 4.5}, "ωB97M-V against r²SCAN+rVV10": {"on_each_member's_sign": {"agree": 3, "disagree": 0}, "on_each_pair's_order": {"agree": 3, "disagree": 0}, "mean_difference": 0.327, "mean_absolute_difference_as_percent_of_the_mean_size": 34.9, "mean_absolute_difference_in_changes_between_members_as_percent_of_their_mean_size": 9.1}, "RPBE against r²SCAN+rVV10": {"on_each_member's_sign": {"agree": 3, "disagree": 0}, "on_each_pair's_order": {"agree": 3, "disagree": 0}, "mean_difference": -0.0533, "mean_absolute_difference_as_percent_of_the_mean_size": 5.7, "mean_absolute_difference_in_changes_between_members_as_percent_of_their_mean_size": 4.5}}}, {"quantity": "the largest rise on the whole way from the reactants to the products, any desorption included, in eV", "methods_and_checks": ["Plane-wave PAW DFT on slabs in the DFT code, with no zero-point terms. A learned potential proposed the structures, r²SCAN+rVV10 converged them, and any other method is a single point on those. This sort of step missed our check against measurements. Against 3 measured activation energies of hydrides' and HCl's sticking on Si(001) and Ge(001), with zero-point terms added and the lowest of our mechanisms for each, r²SCAN+rVV10 was off by 0.33 eV on average (98% of their mean size), and too low in each. On the same structures the error was 0.26 eV (77%) in HSE06-D3(BJ), 0.21 eV (62%) in rev-vdW-DF2, 0.19 eV (57%) in RPBE. An apparent activation energy of sticking is only a rough measure of the saddle's energy from the gas. RPBE has no dispersion term, so can put a state that dispersion binds, as it does a large adsorbed molecule, far too high. The methods' agreement is therefore also counted without it."], "members": [{"member": "GaAs, at two bonded surface atoms (bare Ga and bare As)", "note": "Its reaction energy is for the product in which SbH₂ goes to the As atom and H to the Ga atom, and its other values are for a path on which SbH₂ goes to the Ga atom and H to the As atom.", "r²SCAN+rVV10": 0.97, "HSE06-D3(BJ)": 1.04, "rev-vdW-DF2": 0.87, "RPBE": 0.91, "ωB97M-V": 1.29}, {"member": "GaSb, at two bonded surface atoms (bare Ga and bare Sb)", "note": "Its reaction energy is for the product in which SbH₂ goes to the Sb atom and H to the Ga atom, and its other values are for a path on which SbH₂ goes to the Ga atom and H to the Sb atom.", "r²SCAN+rVV10": 0.81, "HSE06-D3(BJ)": 0.9, "rev-vdW-DF2": 0.72, "RPBE": 0.76, "ωB97M-V": 1.13}, {"member": "InAs, at two bonded surface atoms (bare In and bare As)", "r²SCAN+rVV10": 1.03, "HSE06-D3(BJ)": 1.09, "rev-vdW-DF2": 0.93, "RPBE": 0.98, "ωB97M-V": 1.37}], "agreement": {"margin": 0.03, "all methods but RPBE": {"on_each_member's_sign": {"agree": 3, "disagree": 0}, "on_each_pair's_order": {"agree": 3, "disagree": 0}}, "all methods": {"on_each_member's_sign": {"agree": 3, "disagree": 0}, "on_each_pair's_order": {"agree": 3, "disagree": 0}}, "HSE06-D3(BJ) against r²SCAN+rVV10": {"on_each_member's_sign": {"agree": 3, "disagree": 0}, "on_each_pair's_order": {"agree": 3, "disagree": 0}, "mean_difference": 0.0733, "mean_absolute_difference_as_percent_of_the_mean_size": 7.8, "mean_absolute_difference_in_changes_between_members_as_percent_of_their_mean_size": 13.6}, "rev-vdW-DF2 against r²SCAN+rVV10": {"on_each_member's_sign": {"agree": 3, "disagree": 0}, "on_each_pair's_order": {"agree": 3, "disagree": 0}, "mean_difference": -0.0967, "mean_absolute_difference_as_percent_of_the_mean_size": 10.3, "mean_absolute_difference_in_changes_between_members_as_percent_of_their_mean_size": 4.5}, "ωB97M-V against r²SCAN+rVV10": {"on_each_member's_sign": {"agree": 3, "disagree": 0}, "on_each_pair's_order": {"agree": 3, "disagree": 0}, "mean_difference": 0.327, "mean_absolute_difference_as_percent_of_the_mean_size": 34.9, "mean_absolute_difference_in_changes_between_members_as_percent_of_their_mean_size": 9.1}, "RPBE against r²SCAN+rVV10": {"on_each_member's_sign": {"agree": 3, "disagree": 0}, "on_each_pair's_order": {"agree": 3, "disagree": 0}, "mean_difference": -0.0533, "mean_absolute_difference_as_percent_of_the_mean_size": 5.7, "mean_absolute_difference_in_changes_between_members_as_percent_of_their_mean_size": 4.5}}}, {"quantity": "the saddle's energy from the gas, in eV", "methods_and_checks": ["Plane-wave PAW DFT on slabs in the DFT code, with no zero-point terms. A learned potential proposed the structures, r²SCAN+rVV10 converged them, and any other method is a single point on those. This sort of step missed our check against measurements. Against 3 measured activation energies of hydrides' and HCl's sticking on Si(001) and Ge(001), with zero-point terms added and the lowest of our mechanisms for each, r²SCAN+rVV10 was off by 0.33 eV on average (98% of their mean size), and too low in each. On the same structures the error was 0.26 eV (77%) in HSE06-D3(BJ), 0.21 eV (62%) in rev-vdW-DF2, 0.19 eV (57%) in RPBE. An apparent activation energy of sticking is only a rough measure of the saddle's energy from the gas. RPBE has no dispersion term, so can put a state that dispersion binds, as it does a large adsorbed molecule, far too high. The methods' agreement is therefore also counted without it."], "members": [{"member": "GaAs, at two bonded surface atoms (bare Ga and bare As)", "note": "Its reaction energy is for the product in which SbH₂ goes to the As atom and H to the Ga atom, and its other values are for a path on which SbH₂ goes to the Ga atom and H to the As atom.", "r²SCAN+rVV10": 0.3, "HSE06-D3(BJ)": 0.15, "rev-vdW-DF2": 0.35, "RPBE": 0.88, "ωB97M-V": 0.59}, {"member": "GaSb, at two bonded surface atoms (bare Ga and bare Sb)", "note": "Its reaction energy is for the product in which SbH₂ goes to the Sb atom and H to the Ga atom, and its other values are for a path on which SbH₂ goes to the Ga atom and H to the Sb atom.", "r²SCAN+rVV10": 0.18, "HSE06-D3(BJ)": 0.02, "rev-vdW-DF2": 0.24, "RPBE": 0.73, "ωB97M-V": 0.45}, {"member": "InAs, at two bonded surface atoms (bare In and bare As)", "r²SCAN+rVV10": 0.42, "HSE06-D3(BJ)": 0.28, "rev-vdW-DF2": 0.46, "RPBE": 0.95, "ωB97M-V": 0.72}], "agreement": {"margin": 0.03, "all methods but RPBE": {"on_each_member's_sign": {"agree": 2, "disagree": 0, "too_close_to_tell": 1}, "on_each_pair's_order": {"agree": 3, "disagree": 0}}, "all methods": {"on_each_member's_sign": {"agree": 2, "disagree": 0, "too_close_to_tell": 1}, "on_each_pair's_order": {"agree": 3, "disagree": 0}}, "HSE06-D3(BJ) against r²SCAN+rVV10": {"on_each_member's_sign": {"agree": 2, "disagree": 0, "too_close_to_tell": 1}, "on_each_pair's_order": {"agree": 3, "disagree": 0}, "mean_difference": -0.15, "mean_absolute_difference_as_percent_of_the_mean_size": 50.0, "mean_absolute_difference_in_changes_between_members_as_percent_of_their_mean_size": 8.3}, "rev-vdW-DF2 against r²SCAN+rVV10": {"on_each_member's_sign": {"agree": 3, "disagree": 0}, "on_each_pair's_order": {"agree": 3, "disagree": 0}, "mean_difference": 0.05, "mean_absolute_difference_as_percent_of_the_mean_size": 16.7, "mean_absolute_difference_in_changes_between_members_as_percent_of_their_mean_size": 8.3}, "ωB97M-V against r²SCAN+rVV10": {"on_each_member's_sign": {"agree": 3, "disagree": 0}, "on_each_pair's_order": {"agree": 3, "disagree": 0}, "mean_difference": 0.287, "mean_absolute_difference_as_percent_of_the_mean_size": 95.6, "mean_absolute_difference_in_changes_between_members_as_percent_of_their_mean_size": 12.5}, "RPBE against r²SCAN+rVV10": {"on_each_member's_sign": {"agree": 3, "disagree": 0}, "on_each_pair's_order": {"agree": 3, "disagree": 0}, "mean_difference": 0.553, "mean_absolute_difference_as_percent_of_the_mean_size": 184.4, "mean_absolute_difference_in_changes_between_members_as_percent_of_their_mean_size": 20.8}}}, {"quantity": "the adsorption energy, in eV", "methods_and_checks": ["Plane-wave PAW DFT on slabs in the DFT code, with no zero-point terms. A learned potential proposed the structures, r²SCAN+rVV10 converged them, and any other method is a single point on those. This sort of step missed our check against measurements. Against 3 measured activation energies of hydrides' and HCl's sticking on Si(001) and Ge(001), with zero-point terms added and the lowest of our mechanisms for each, r²SCAN+rVV10 was off by 0.33 eV on average (98% of their mean size), and too low in each. On the same structures the error was 0.26 eV (77%) in HSE06-D3(BJ), 0.21 eV (62%) in rev-vdW-DF2, 0.19 eV (57%) in RPBE. An apparent activation energy of sticking is only a rough measure of the saddle's energy from the gas. RPBE has no dispersion term, so can put a state that dispersion binds, as it does a large adsorbed molecule, far too high. The methods' agreement is therefore also counted without it."], "members": [{"member": "GaAs, at two bonded surface atoms (bare Ga and bare As)", "note": "Its reaction energy is for the product in which SbH₂ goes to the As atom and H to the Ga atom, and its other values are for a path on which SbH₂ goes to the Ga atom and H to the As atom.", "r²SCAN+rVV10": -0.67, "HSE06-D3(BJ)": -0.9, "rev-vdW-DF2": -0.51, "RPBE": -0.02, "ωB97M-V": -0.69}, {"member": "GaSb, at two bonded surface atoms (bare Ga and bare Sb)", "note": "Its reaction energy is for the product in which SbH₂ goes to the Sb atom and H to the Ga atom, and its other values are for a path on which SbH₂ goes to the Ga atom and H to the Sb atom.", "r²SCAN+rVV10": -0.64, "HSE06-D3(BJ)": -0.88, "rev-vdW-DF2": -0.49, "RPBE": -0.02, "ωB97M-V": -0.68}, {"member": "InAs, at two bonded surface atoms (bare In and bare As)", "r²SCAN+rVV10": -0.6, "HSE06-D3(BJ)": -0.81, "rev-vdW-DF2": -0.47, "RPBE": -0.03, "ωB97M-V": -0.65}], "agreement": {"margin": 0.03, "all methods but RPBE": {"on_each_member's_sign": {"agree": 3, "disagree": 0}, "on_each_pair's_order": {"agree": 1, "disagree": 0, "too_close_to_tell": 2}}, "all methods": {"on_each_member's_sign": {"agree": 0, "disagree": 0, "too_close_to_tell": 3}, "on_each_pair's_order": {"agree": 0, "disagree": 0, "too_close_to_tell": 3}}, "HSE06-D3(BJ) against r²SCAN+rVV10": {"on_each_member's_sign": {"agree": 3, "disagree": 0}, "on_each_pair's_order": {"agree": 2, "disagree": 0, "too_close_to_tell": 1}, "mean_difference": -0.227, "mean_absolute_difference_as_percent_of_the_mean_size": 35.6, "mean_absolute_difference_in_changes_between_members_as_percent_of_their_mean_size": 42.9}, "rev-vdW-DF2 against r²SCAN+rVV10": {"on_each_member's_sign": {"agree": 3, "disagree": 0}, "on_each_pair's_order": {"agree": 1, "disagree": 0, "too_close_to_tell": 2}, "mean_difference": 0.147, "mean_absolute_difference_as_percent_of_the_mean_size": 23.0, "mean_absolute_difference_in_changes_between_members_as_percent_of_their_mean_size": 42.9}, "ωB97M-V against r²SCAN+rVV10": {"on_each_member's_sign": {"agree": 3, "disagree": 0}, "on_each_pair's_order": {"agree": 1, "disagree": 0, "too_close_to_tell": 2}, "mean_difference": -0.0367, "mean_absolute_difference_as_percent_of_the_mean_size": 5.8, "mean_absolute_difference_in_changes_between_members_as_percent_of_their_mean_size": 42.9}, "RPBE against r²SCAN+rVV10": {"on_each_member's_sign": {"agree": 0, "disagree": 0, "too_close_to_tell": 3}, "on_each_pair's_order": {"agree": 0, "disagree": 0, "too_close_to_tell": 3}, "mean_difference": 0.613, "mean_absolute_difference_as_percent_of_the_mean_size": 96.3, "mean_absolute_difference_in_changes_between_members_as_percent_of_their_mean_size": 114.3}}}, {"quantity": "the reaction energy, in eV", "methods_and_checks": ["Plane-wave PAW DFT on slabs in the DFT code, with no zero-point terms. A learned potential proposed the structures, r²SCAN+rVV10 converged them, and any other method is a single point on those. This sort of step missed our check against measurements. Against 3 measured activation energies of hydrides' and HCl's sticking on Si(001) and Ge(001), with zero-point terms added and the lowest of our mechanisms for each, r²SCAN+rVV10 was off by 0.33 eV on average (98% of their mean size), and too low in each. On the same structures the error was 0.26 eV (77%) in HSE06-D3(BJ), 0.21 eV (62%) in rev-vdW-DF2, 0.19 eV (57%) in RPBE. An apparent activation energy of sticking is only a rough measure of the saddle's energy from the gas. RPBE has no dispersion term, so can put a state that dispersion binds, as it does a large adsorbed molecule, far too high. The methods' agreement is therefore also counted without it."], "members": [{"member": "GaAs, at two bonded surface atoms (bare Ga and bare As)", "note": "Its reaction energy is for the product in which SbH₂ goes to the As atom and H to the Ga atom, and its other values are for a path on which SbH₂ goes to the Ga atom and H to the As atom.", "r²SCAN+rVV10": -1.04, "HSE06-D3(BJ)": -1.25, "rev-vdW-DF2": -0.88, "RPBE": -0.25, "ωB97M-V": -1.03}, {"member": "GaSb, at two bonded surface atoms (bare Ga and bare Sb)", "note": "Its reaction energy is for the product in which SbH₂ goes to the Sb atom and H to the Ga atom, and its other values are for a path on which SbH₂ goes to the Ga atom and H to the Sb atom.", "r²SCAN+rVV10": -1.0, "HSE06-D3(BJ)": -1.24, "rev-vdW-DF2": -0.83, "RPBE": -0.28, "ωB97M-V": -1.04}, {"member": "InAs, at two bonded surface atoms (bare In and bare As)", "r²SCAN+rVV10": -0.93, "HSE06-D3(BJ)": -1.16, "rev-vdW-DF2": -0.79, "RPBE": -0.33, "ωB97M-V": -0.99}], "agreement": {"margin": 0.03, "all methods but RPBE": {"on_each_member's_sign": {"agree": 3, "disagree": 0}, "on_each_pair's_order": {"agree": 2, "disagree": 0, "too_close_to_tell": 1}}, "all methods": {"on_each_member's_sign": {"agree": 3, "disagree": 0}, "on_each_pair's_order": {"agree": 0, "disagree": 2, "too_close_to_tell": 1}}, "HSE06-D3(BJ) against r²SCAN+rVV10": {"on_each_member's_sign": {"agree": 3, "disagree": 0}, "on_each_pair's_order": {"agree": 2, "disagree": 0, "too_close_to_tell": 1}, "mean_difference": -0.227, "mean_absolute_difference_as_percent_of_the_mean_size": 22.9, "mean_absolute_difference_in_changes_between_members_as_percent_of_their_mean_size": 27.3}, "rev-vdW-DF2 against r²SCAN+rVV10": {"on_each_member's_sign": {"agree": 3, "disagree": 0}, "on_each_pair's_order": {"agree": 3, "disagree": 0}, "mean_difference": 0.157, "mean_absolute_difference_as_percent_of_the_mean_size": 15.8, "mean_absolute_difference_in_changes_between_members_as_percent_of_their_mean_size": 27.3}, "ωB97M-V against r²SCAN+rVV10": {"on_each_member's_sign": {"agree": 3, "disagree": 0}, "on_each_pair's_order": {"agree": 2, "disagree": 0, "too_close_to_tell": 1}, "mean_difference": -0.03, "mean_absolute_difference_as_percent_of_the_mean_size": 3.7, "mean_absolute_difference_in_changes_between_members_as_percent_of_their_mean_size": 63.6}, "RPBE against r²SCAN+rVV10": {"on_each_member's_sign": {"agree": 3, "disagree": 0}, "on_each_pair's_order": {"agree": 0, "disagree": 2, "too_close_to_tell": 1}, "mean_difference": 0.703, "mean_absolute_difference_as_percent_of_the_mean_size": 71.0, "mean_absolute_difference_in_changes_between_members_as_percent_of_their_mean_size": 172.7}}}]}